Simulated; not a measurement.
{"formula": "FeTaTe2", "space_group": "Cm", "property": "relaxed structure and formation energy", "method": {"name": "r²SCAN+rVV10", "program": "dft", "known_error": "On layered crystals in our tests, it missed measured formation enthalpies by 0.08 eV per atom and volumes by 1.9% on average. Its competing phases and elements may have used any of our builds. Put on one zero, their energies agreed within 0.13 meV per atom in nine of ten, but about one magnetic run in fifty ended in another state."}, "notes": ["The values with spin–orbit coupling rest on a further run, with no atom moved and the spins started along c. All the others leave it out.", "The hull is built from a list of measured and predicted phases of these elements, in the same method. Most of those were relaxed by a learned potential and then loosely by DFT, which in a few left the potential's cell as it was.", "In our tests the cohesive energies of 22 transition metals missed by 0.4 eV per atom on average, and a compound carries its elements' errors in proportion.", "A label such as Te1 counts that element's sites, in the structure's order.", "The formation energy is relative to ferromagnetic bcc Fe, bcc Ta and trigonal Te.", "Its gap is called direct or indirect in the zone of the magnetic cell, which is twice as large as the crystal's primitive cell and folds its bands.", "r²SCAN's large moments can open a gap in a chalcogenide or pnictide of Fe, Co or Ni that is really a metal, as FeSe is, though a real gap may also be over twice as wide.", "r²SCAN+rVV10 can choose the wrong magnetic order, or give one to a crystal that really has none.", "r²SCAN puts the magnetic metals Cr, Fe and Co too low in energy beside many of their compounds, so this crystal's energy above the hull may be too high."], "structure": {"cell": {"a": 7.028, "b": 4.061, "c": 6.82, "beta": 90.24}, "sites": [["Fe", "2a", 0, 0, 0], ["Ta", "2a", 0.3375, 0, 0.1397], ["Te", "2a", 0.0062, 0, 0.3811], ["Te", "2a", 0.6676, 0, 0.8595]], "relaxed_in": "r²SCAN+rVV10", "before_relaxation": {"source": "a calculated one from the Alexandria database", "space_group": "Cm", "cell": {"a": 7.072, "b": 4.083, "c": 7.09, "beta": 90.97}, "sites": [["Fe", "2a", 0, 0, 0], ["Ta", "2a", 0.3356, 0, 0.1301], ["Te", "2a", 0.0063, 0, 0.3641], ["Te", "2a", 0.6643, 0, 0.8613]]}}, "values": {"formation_energy_eV_per_atom": -0.223, "energy_above_hull_meV_per_atom": 98, "cohesive_energy_eV_per_atom": 4.79, "band_gap_eV": 0.28, "gap_is_direct": false, "least_direct_gap_eV": 0.49, "density_g_per_cm3": 8.4, "volume_Å3_per_atom": 24.33, "magnetic_order": "antiferromagnetic", "kind_of_order_is_decided_in_this_method": true, "net_moment_μB_per_formula_unit": 0.0, "formation_energy_with_spin_orbit_eV_per_atom": -0.214, "band_gap_with_spin_orbit_eV": 0.19, "dimensions_of_bonding": 2, "is_polar": true, "nearest_neighbours_Å": {"Fe–Ta": 2.52, "Fe–Te": 2.52}, "neighbours": {"Fe": "3 Ta (2 at 2.52 and 1 at 2.55 Å) and 4 Te (1 at 2.52, 2 at 2.54 and 1 at 2.60 Å) [FeTe₄ tetrahedron, angles 106 to 113°]", "Ta": "3 Fe (2 at 2.52 and 1 at 2.55 Å) and 6 Te at 2.86 to 3.03 Å", "Te1": "1 Fe at 2.60 Å and 3 Ta (1 at 2.86 and 2 at 2.87 Å)", "Te2": "3 Fe (1 at 2.52 and 2 at 2.54 Å) and 3 Ta (1 at 3.01 and 2 at 3.03 Å)"}, "lowest_mixture_of_other_formulas": [{"formula": "TaTe2", "space_group": "C2/m", "share_of_atoms": 0.75, "formation_energy_eV_per_atom": -0.428, "structure_is_from": "the Materials Project"}, {"formula": "Fe", "share_of_atoms": 0.25}], "energy_above_that_mixture_meV_per_atom": 98}, "notes_on_the_results": {"notes": ["DFT reaches this structure both by itself and after a learned potential has taken the relaxation's first steps. No distortion of lower symmetry was looked for, except any that an order of spins or orbitals brings, so the crystal may be unstable against one.", "The crystal's structure is within 0.1 Å of space group P3m1.", "Through its 4 Te, Fe shares faces with 3 Ta, and corners with 6 Fe (Fe–Te–Fe 106 to 107°) and 3 Ta. Through its 6 Te, Ta shares faces with 3 Fe, edges with 6 Ta, and corners with 3 Fe.", "The strongest bonds, judged by their lengths, form layers, and the shortest contact between those is Te–Te at 4.00 Å.", "Another structure of this formula, one built by analogy with a form of CoTaTe₂, in space group P2_1/c, lies 50 meV per atom below the crystal. That structure has a formation energy of −0.273 eV per atom and 23.6 Å³ per atom, and is listed with 16 atoms in its primitive cell. On its own mesh of k-points, that structure's gap is zero in r²SCAN+rVV10 (a full calculation may find another magnetic order, and a gap that differs by about 1 eV).", "Spin–orbit coupling changes the gap by at most a third, and on average narrows the direct gaps by under a third of the least one, so the bands are taken not to be inverted by it."]}, "run_times": {"relaxation_and_ground_state": ["The learned potential PET-OMat, first guess at the structure, which DFT may not use (4 atoms): 8 s on 4 vCPUs (AMD EPYC).", "r²SCAN+rVV10 single point, 5 runs (4 atoms, spin-polarised): from 46 s (96 k-points) to 54 s (324 k-points, light settings) on 4 vCPUs (AMD EPYC), summing to 4.1 min.", "r²SCAN+rVV10 relaxation, 9 runs: from 13 s (4 atoms, 160 k-points, spin-polarised, 6 steps) to 79 s (4 atoms, 2,160 k-points, spin-polarised, 5 steps) on 16 vCPUs (AMD EPYC), summing to 4.9 min.", "r²SCAN+rVV10 single point, 5 runs (4 atoms, light settings): from 10 s (320 k-points) to 18 s (392 k-points, spin-polarised) on 4 vCPUs (AMD EPYC), summing to 82 s.", "r²SCAN+rVV10 single point, 10 runs (spin-polarised, light settings): from 8 s (8 atoms, 160 k-points) to 23 s (16 atoms, 98 k-points) on 16 vCPUs (AMD EPYC), summing to 2.1 min.", "r²SCAN+rVV10 single point with band energies, 3 runs (8 atoms, 192 k-points, spin-polarised): from 14 s (bands at 25 k-points) to 32 s (bands at 205 k-points) on 16 vCPUs (AMD EPYC), summing to 67 s.", "r²SCAN+rVV10 single point with band energies (8 atoms, 60 k-points, bands at 15 k-points, spin-polarised): 20 s on 4 vCPUs (AMD EPYC).", "r²SCAN+rVV10+SOC single point with band energies, 2 runs (8 atoms, 60 k-points): 20 s (bands at 15 k-points) and 23 s (with a search for the band edges over many further k-points) on 16 vCPUs (AMD EPYC).", "Together these used 2.8 vCPU-hours."]}}